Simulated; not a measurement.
{"formula": "HfVFe4", "space_group": "F-43m", "property": "relaxed structure and formation energy", "method": {"name": "r²SCAN", "program": "dft", "known_error": "On magnetic metals in our tests, it missed measured formation enthalpies by 0.08 eV per atom and volumes by 2% on average. Its competing phases and elements may have used any of our builds. Put on one zero, their energies agreed within 0.13 meV per atom in nine of ten, but about one magnetic run in fifty ended in another state."}, "notes": ["A learned potential took the relaxation's first steps, and DFT finished it. No distortion of lower symmetry was looked for, except any that an order of spins or orbitals brings, so the crystal may be unstable against one.", "The values with spin–orbit coupling rest on a further run, with no atom moved and the spins started along c. All the others leave it out.", "The hull is built from a list of measured and predicted phases of these elements, in the same method. Most of those were relaxed by a learned potential and then loosely by DFT, which in a few left the potential's cell as it was.", "In our tests the cohesive energies of 22 transition metals missed by 0.4 eV per atom on average, and a compound carries its elements' errors in proportion.", "The states at the Fermi level are averaged over about 0.1 eV.", "The formation energy is relative to hcp Hf, bcc V and ferromagnetic bcc Fe.", "Our list of phases has no other structure of this formula, so none was compared.", "r²SCAN puts the magnetic metals Cr, Fe and Co too low in energy beside many of their compounds, so one that has been made can seem unstable, most of all where that element is among its competing phases. In our tests, the formation energies of CoSb, Co₂P, Zr₂Co, HfCo₂, FeGe, FeSi and Cr₃Si lay about 0.1 to 0.2 eV per atom above measured ones, but those of Pt's alloys with Cr or Fe (CrPt₃, FePt, FePt₃ and Fe₃Pt) lay about as far below.", "r²SCAN can give a metal moments that are too large, or that the real one lacks, and can choose the wrong order."], "structure": {"cell": {"a": 6.891}, "sites": [["Hf", "4a", 0, 0, 0], ["V", "4c", 0.25, 0.25, 0.25], ["Fe", "16e", 0.6245, 0.6245, 0.6245]], "relaxed_in": "r²SCAN", "before_relaxation": {"source": "a calculated one from the Alexandria database", "space_group": "F-43m", "cell": {"a": 6.818}, "sites": [["Hf", "4a", 0, 0, 0], ["V", "4c", 0.25, 0.25, 0.25], ["Fe", "16e", 0.6246, 0.6246, 0.6246]]}}, "values": {"formation_energy_eV_per_atom": -0.108, "energy_above_hull_meV_per_atom": 83, "cohesive_energy_eV_per_atom": 5.06, "band_gap_eV": 0.0, "states_at_fermi_level_per_eV_per_atom": 0.83, "unenhanced_sommerfeld_coefficient_mJ_per_K2_per_mol_of_atoms": 1.96, "density_g_per_cm3": 9.19, "volume_Å3_per_atom": 13.64, "magnetic_order": "ferrimagnetic", "kind_of_order_is_decided_in_this_method": true, "net_moment_μB_per_formula_unit": 6.39, "formation_energy_with_spin_orbit_eV_per_atom": -0.111, "band_gap_with_spin_orbit_eV": 0.0, "states_at_fermi_level_with_spin_orbit_per_eV_per_atom": 0.82, "dimensions_of_bonding": 3, "is_polar": false, "nearest_neighbours_Å": {"Fe–Fe": 2.43, "Hf–Fe": 2.86, "V–Fe": 2.86}, "neighbours": {"Hf": "12 Fe at 2.86 Å and 4 V at 2.98 Å", "V": "12 Fe at 2.86 Å and 4 Hf at 2.98 Å", "Fe": "6 Fe (3 at 2.43 and 3 at 2.45 Å), 3 V at 2.86 Å and 3 Hf at 2.86 Å [icosahedron]"}, "lowest_mixture_of_other_formulas": [{"formula": "HfFe2", "space_group": "Fd-3m", "share_of_atoms": 0.5, "formation_energy_eV_per_atom": -0.256, "structure_is_from": "the Materials Project"}, {"formula": "VFe2", "space_group": "I4/mmm", "share_of_atoms": 0.5, "formation_energy_eV_per_atom": -0.127, "structure_is_by_analogy": true}], "energy_above_that_mixture_meV_per_atom": 83}, "run_times": {"relaxation_and_ground_state": ["The learned potential PET-OMat, first guess at the structure, which DFT may not use (6 atoms): 10 s on 4 vCPUs (AMD EPYC).", "r²SCAN single point (6 atoms, 5×5×5 k-mesh, spin-polarised): 47 s on 4 vCPUs (AMD EPYC).", "r²SCAN relaxation (6 atoms, 8×8×8 k-mesh, spin-polarised, 5 steps): 21 s on 4 vCPUs (AMD EPYC).", "r²SCAN relaxation (12 atoms, 256 k-points, spin-polarised, 6 steps): 22 s on 16 vCPUs (AMD EPYC).", "r²SCAN single point, 13 runs: from 7 s (6 atoms, 8×8×8 k-mesh, light settings) to 46 s (12 atoms, 256 k-points, spin-polarised, light settings) on 4 vCPUs (AMD EPYC), summing to 4.6 min.", "r²SCAN single point, 2 runs (12 atoms, spin-polarised): 22 s (256 k-points, light settings) and 22 s (576 k-points) on 16 vCPUs (AMD EPYC).", "r²SCAN single point with band energies (6 atoms, 10×10×10 k-mesh, bands at 108 k-points, spin-polarised): 28 s on 4 vCPUs (AMD EPYC).", "r²SCAN single point with density of states (6 atoms, 6×6×6 k-mesh, 12×12×12 k-mesh for the density of states, spin-polarised): 17 s on 4 vCPUs (AMD EPYC).", "r²SCAN+SOC single point with density of states (6 atoms, 6×6×6 k-mesh, 12×12×12 k-mesh for the density of states): 26 s on 16 vCPUs (AMD EPYC).", "Together these used 51 vCPU-minutes."]}}